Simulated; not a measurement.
{"material": "amorphous Al₅₇B₄₃ oxide", "family": "silicate glasses and oxynitrides", "design": {"base": "Al", "second": "B", "second_percent": 43, "third": null, "third_percent": 0, "fourth": null, "fourth_percent": 0, "nitrogen": 0}, "nominal_atomic_percent": {"Al": 22.8, "B": 17.2, "O": 60.0}, "method": "One cell of this glass, which learned potentials quenched from the melt and DFT then relaxed. One cell's values scatter about the glass's. Springs kept the hot anions from pairing. So fast a quench leaves more disorder than a real glass has, and the composition may really crystallise or unmix. VASP then calculated the cells in r²SCAN+rVV10 at one k-point, without spin. A cell counts as relaxed if no force is over 0.15 eV/Å. A learned potential proposes how the ions follow a strain or a field, and directions in which it slides are pinned. That can leave one cell's modulus a fifth too high. The moduli are Voigt's averages, an upper bound. Neighbours are counted within 1.32 times the cation's usual distance to its three nearest anions, and their means are over the cations. The mean bond length averages each kind of bond's median. The formation energy is from the elements' crystals and molecules, whose runs had their own cutoff and k-meshes, with no correction. The electrons' responses are plain r²SCAN's. The spectrum is of independent electrons on a finer mesh, with the empty bands raised by HSE06's shift. Tauc's line is fitted where α is 30,000 to 200,000 per cm, and no gap is given where it ends well below the cells' lowest transitions. The index is at 633 nm, from ε∞ in a finite field, with that spectrum's dispersion.", "check_against_measurements": {"summary": "Against measurements on dense films and bulk glasses of oxides and oxynitrides, this method's mean error, and its root-mean-square error in a change, were: density 1% low and 5% (45 cases); Young's modulus 18% low and 21% (29 cases); index 1% high and 3% (34 cases); dielectric constant κ 3% low and 37% (76 cases); Tauc gap 13% low and 23% (31 cases, and 1 with no value). Over amorphous materials of all sorts, they were 1% high and 2% for 50 bond lengths, and 1% high and 13% for 53 coordination numbers. No formation energy or thermal conductivity was compared.", "properties": {"density": {"bar": "met", "least_change_taken_as_resolved": "12%"}, "Young's modulus": {"bar": "missed, with an error in a change of 21% (23% among films), against a bar of 11% and 64% for predicting no change", "least_change_taken_as_resolved": "26%"}, "refractive index": {"bar": "missed, with an error in a change of 4.1% among films, against a bar of 3.5% and 19% for predicting no change", "least_change_taken_as_resolved": "7%"}, "dielectric constant κ": {"bar": "missed, with an error in a change of 37% (45% among films), against a bar of 15% and 90% for predicting no change", "least_change_taken_as_resolved": "45%"}, "Tauc gap": {"bar": "missed, with an error in a change of 23%, against a bar of 9% and 39% for predicting no change", "least_change_taken_as_resolved": "26%"}, "mean bond length": {"bar": "missed, with an error in a change of 2.7% among films, against a bar of 2% and 22% for predicting no change", "least_change_taken_as_resolved": "4%"}, "mean coordination number": {"bar": "missed, with an error in a change of 13% (15% among films), against a bar of 10% and 69% for predicting no change", "least_change_taken_as_resolved": "17%"}}}, "atoms_in_the_cell": {"Al": 23, "B": 17, "O": 60}, "density_g_per_cm3": 2.492, "youngs_modulus_gpa": 79.869, "mean_coordination": 3.75, "mean_bond_length_angstrom": 1.644, "formation_energy_ev_per_atom": -2.889, "bulk_modulus_gpa": 62.467, "shear_modulus_gpa": 31.031, "failures": [], "structure_from_the_learned_potential": {"cubic_cell_side_angstrom": 10.539, "positions_angstrom": {"Al": [[8.877, 4.775, 8.308], [9.762, 6.454, 0.183], [6.53, 6.124, 6.97], [6.312, 4.587, 4.554], [1.256, 5.0, 8.827], [4.284, 6.639, 1.361], [5.051, 7.394, 4.529], [1.234, 9.589, 5.701], [2.726, 1.682, 4.684], [8.31, 4.684, 2.208], [9.094, 5.068, 5.308], [3.245, 9.722, 0.723], [8.144, 2.04, 1.103], [7.35, 9.106, 5.665], [5.381, 9.255, 2.848], [8.719, 7.739, 7.963], [1.863, 5.535, 3.037], [2.059, 10.093, 3.18], [1.787, 2.031, 9.674], [0.07, 2.708, 6.939], [3.789, 3.937, 0.817], [4.206, 0.154, 8.938], [2.24, 7.869, 9.646]], "B": [[7.962, 2.366, 8.117], [1.041, 7.908, 1.519], [4.796, 3.029, 6.102], [6.111, 0.236, 0.673], [2.633, 7.188, 5.212], [6.444, 0.558, 7.328], [0.403, 0.294, 8.122], [9.117, 10.086, 1.674], [2.29, 1.758, 1.566], [0.627, 3.441, 4.628], [5.207, 5.175, 9.536], [10.304, 3.618, 0.262], [9.649, 9.259, 3.93], [9.373, 9.777, 9.688], [5.79, 3.463, 2.236], [0.193, 7.073, 5.982], [3.668, 3.159, 8.54]], "O": [[0.367, 10.021, 7.068], [6.071, 8.856, 4.452], [2.829, 9.536, 9.318], [2.288, 3.626, 8.841], [7.988, 4.886, 3.968], [1.37, 2.556, 5.43], [2.683, 6.065, 4.49], [0.986, 6.918, 2.412], [10.335, 6.223, 5.039], [2.277, 0.784, 0.602], [9.132, 0.872, 1.908], [4.43, 3.995, 9.594], [1.434, 7.778, 5.725], [6.431, 10.078, 1.803], [3.535, 1.782, 9.054], [9.958, 3.543, 5.288], [10.179, 7.353, 7.14], [4.23, 2.33, 5.071], [7.271, 7.75, 6.911], [2.184, 1.411, 2.912], [6.932, 1.184, 0.196], [8.039, 3.445, 9.02], [9.312, 3.518, 1.223], [6.783, 1.683, 8.059], [2.54, 10.487, 4.952], [8.874, 6.37, 9.154], [1.513, 9.176, 1.722], [3.744, 9.833, 2.517], [8.702, 6.149, 1.47], [7.158, 3.258, 2.047], [10.492, 10.516, 9.376], [7.223, 0.116, 6.332], [9.17, 9.155, 2.678], [8.959, 8.896, 5.013], [0.171, 2.52, 10.215], [4.986, 7.442, 2.748], [3.409, 7.866, 0.479], [3.128, 5.339, 1.754], [9.047, 2.084, 7.353], [4.885, 10.405, 0.044], [5.833, 6.096, 5.348], [8.609, 9.233, 8.74], [1.01, 4.071, 3.519], [5.74, 5.709, 8.434], [9.06, 9.503, 0.44], [0.0, 4.377, 7.733], [2.308, 2.995, 1.0], [1.049, 1.522, 8.001], [4.106, 3.317, 7.242], [5.267, 10.458, 7.638], [5.45, 4.466, 3.087], [0.638, 7.635, 0.169], [0.205, 4.912, 10.391], [2.085, 6.478, 8.691], [8.096, 5.239, 6.766], [5.274, 5.675, 0.283], [3.7, 7.948, 5.448], [0.44, 9.698, 4.102], [4.886, 2.801, 1.528], [6.038, 3.559, 5.89]]}}, "structure_relaxed_by_dft": {"cubic_cell_side_angstrom": 10.554, "positions_angstrom": {"Al": [[8.895, 4.786, 8.312], [9.767, 6.461, 0.174], [6.552, 6.133, 6.979], [6.339, 4.577, 4.567], [1.263, 5.014, 8.835], [4.289, 6.656, 1.359], [5.074, 7.388, 4.539], [1.237, 9.596, 5.702], [2.733, 1.67, 4.682], [8.324, 4.689, 2.209], [9.114, 5.074, 5.307], [3.244, 9.733, 0.728], [8.149, 2.055, 1.105], [7.355, 9.116, 5.673], [5.376, 9.27, 2.87], [8.73, 7.756, 7.974], [1.864, 5.541, 3.031], [2.045, 10.103, 3.177], [1.794, 2.042, 9.692], [0.077, 2.714, 6.948], [3.786, 3.948, 0.813], [4.212, 0.158, 8.971], [2.236, 7.89, 9.653]], "B": [[7.982, 2.366, 8.128], [1.029, 7.913, 1.515], [4.807, 3.028, 6.116], [6.112, 0.243, 0.69], [2.647, 7.188, 5.23], [6.452, 0.554, 7.344], [0.412, 0.304, 8.135], [9.118, 10.104, 1.668], [2.283, 1.759, 1.568], [0.64, 3.443, 4.633], [5.233, 5.183, 9.551], [10.322, 3.627, 0.265], [9.653, 9.264, 3.931], [9.382, 9.8, 9.694], [5.79, 3.474, 2.243], [0.194, 7.086, 5.991], [3.677, 3.167, 8.555]], "O": [[0.397, 10.045, 7.079], [6.071, 8.864, 4.466], [2.829, 9.556, 9.341], [2.294, 3.641, 8.856], [8.011, 4.874, 3.967], [1.377, 2.543, 5.434], [2.678, 6.077, 4.485], [0.978, 6.911, 2.399], [10.348, 6.237, 5.045], [2.273, 0.78, 0.607], [9.133, 0.88, 1.902], [4.441, 4.006, 9.614], [1.446, 7.79, 5.741], [6.421, 10.113, 1.833], [3.54, 1.786, 9.07], [9.987, 3.557, 5.302], [10.184, 7.367, 7.147], [4.226, 2.325, 5.09], [7.283, 7.762, 6.919], [2.179, 1.409, 2.917], [6.936, 1.193, 0.204], [8.067, 3.451, 9.033], [9.328, 3.527, 1.228], [6.798, 1.683, 8.077], [2.539, 10.492, 4.943], [8.889, 6.38, 9.157], [1.506, 9.18, 1.728], [3.736, 9.843, 2.525], [8.705, 6.155, 1.462], [7.162, 3.28, 2.028], [10.507, 10.539, 9.389], [7.221, 0.115, 6.335], [9.174, 9.174, 2.675], [8.96, 8.912, 5.018], [0.181, 2.526, 10.241], [4.98, 7.46, 2.757], [3.398, 7.876, 0.481], [3.134, 5.351, 1.749], [9.066, 2.084, 7.356], [4.884, 10.421, 0.06], [5.866, 6.091, 5.353], [8.628, 9.256, 8.732], [1.033, 4.071, 3.524], [5.782, 5.699, 8.445], [9.059, 9.526, 0.43], [0.005, 4.383, 7.746], [2.314, 2.995, 0.994], [1.046, 1.542, 8.02], [4.119, 3.333, 7.257], [5.275, 10.471, 7.67], [5.46, 4.474, 3.107], [0.627, 7.646, 0.157], [0.198, 4.924, 10.393], [2.081, 6.498, 8.694], [8.116, 5.242, 6.766], [5.286, 5.701, 0.281], [3.732, 7.922, 5.491], [0.438, 9.695, 4.105], [4.875, 2.811, 1.542], [6.061, 3.539, 5.895]]}}, "run_times": ["melt and quench on the learned potential PET-MAD-S 1.6 (with VASP's single points, to correct its pressure), 6 runs (100 atoms): 3,861 to 6,778 s each on 4 vCPUs (AMD EPYC, Intel Xeon).", "r²SCAN+rVV10 relaxation in VASP, 6 runs (100 atoms): 198 to 690 s each on 16 vCPUs (AMD EPYC, Intel Xeon).", "r²SCAN response to a field in VASP, 4 runs (100 atoms): 452 to 855 s each on 16 vCPUs (AMD EPYC, Intel Xeon).", "r²SCAN+rVV10 force constants in VASP, 4 runs (100 atoms): 410 to 1,326 s each on 16 vCPUs (AMD EPYC, Intel Xeon).", "r²SCAN+rVV10 elastic constants in VASP, with no result: 760 s on 16 vCPUs (AMD EPYC).", "HSE06 levels in VASP, 4 runs (100 atoms): 92 to 147 s each on 16 vCPUs (AMD EPYC, Intel Xeon).", "r²SCAN optical spectrum in VASP, 4 runs (100 atoms): 295 to 477 s each on 16 vCPUs (AMD EPYC, Intel Xeon).", "r²SCAN+rVV10 elastic constants in VASP, 5 runs (100 atoms): 576 to 906 s each on 16 vCPUs (AMD EPYC, Intel Xeon)."]}